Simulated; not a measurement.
{"formula": "NiPd6Ga2", "space_group": "Fmmm", "property": "Bader charges", "method": {"name": "r²SCAN, with Bader's analysis of the density", "program": "our DFT code", "known_error": "In our tests on over 100 crystals, our DFT code's and VASP's mean charges of an element differed by 0.01 e in the median, and by about 0.3 e at most, in perchlorates, where our DFT code's match a calculation with all the electrons."}, "notes": ["A Bader charge is not an oxidation state: in a salt it's usually smaller, and in an alloy it also counts how the atoms share the space.", "Our own script averages the atoms' charges, and gives any maximum of the density on a bond between two like atoms of a non-metal or metalloid to those atoms.", "Electrons between the atoms, as in an electride, count as an atom's unless the density has a maximum there.", "The remaining notes are on the crystal's structure and ground state.", "r²SCAN can give a metal moments that are too large, or that the real one lacks, and can choose the wrong order."], "values": {"mean_charges_e": {"Ni": 0.28, "Pd": -0.28, "Ga": 0.71}, "mean_basin_volumes_Å3": {"Ni": 10.8, "Pd": 15.9, "Ga": 10.9}}, "structure": {"cell": {"a": 4.061, "b": 10.248, "c": 12.29}, "sites": [["Ni", "4a", 0, 0, 0], ["Pd", "8h", 0, 0.3415, 0], ["Pd", "16m", 0, 0.1512, 0.1691], ["Ga", "8i", 0, 0, 0.3432]], "relaxed_in": "r²SCAN", "starting_structure": "a calculated one from the Alexandria database"}, "ground_state": {"method": "r²SCAN", "program": "our DFT code", "energy_above_hull_meV_per_atom": 26, "magnetic_order": "antiferromagnetic"}, "run_times": {"this_property": ["Our DFT code, r²SCAN single point with Bader charges (18 atoms, 384 k-points, spin-polarised): 2.1 min on 16 vCPUs (AMD EPYC)."]}}